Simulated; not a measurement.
{"formula": "AgSbSe2", "space_group": "C2/c", "property": "orbital make-up of the electronic states", "method": {"name": "r²SCAN+rVV10, with Löwdin's projections of the states", "program": "our DFT code", "known_error": "In our tests on 61 crystals, our DFT code and VASP agreed within 0.05 eV on a centre and 1 point on a share nine times in ten, but another choice of orbitals often changes a share by 10 to 60% of itself, and typically moves a centre by 0.1 eV, or by 0.3 for an early metal's d and 0.7 for a metal's p."}, "notes": ["Our DFT code projects the states on free atoms' orbitals, made orthogonal by Löwdin's method, and our own script averages over energy, so counts and shares are approximate.", "A shell's centre is the mean energy of the middle 80% of its filled states, over all its element's atoms, and its marks are the means around their 10% and 90% points. Its count includes its share of the bonds, so a formally empty shell has one too.", "Energies are from the valence-band top, and states are counted down to −12 eV, or −17 for Sb 5s, Sb 5p and Se 4p. A shell may have gaps between its marks, so its centre is a mean and needn't be a level. Weight in a distant band can pull a mark far out, and the centre too.", "The shares of the highest filled and the lowest empty state are means over any states that are degenerate with them. Those within 0.3 eV can differ, since a flatter band nearby can outweigh that state.", "The rest of the states lies in shells that aren't named, such as most elements' outer s, or in no orbital, as between the atoms. Most metals' empty p shells aren't projected on, so their neighbours' counts and shares take in part of that weight.", "These states are calculated without spin–orbit coupling, which would split Sb 5p and Se 4p.", "The remaining notes are on the crystal's structure and ground state.", "r²SCAN+rVV10 puts Cu's and Ag's filled d levels too high, so such a compound's gap is typically 0.6 to 1.1 eV too narrow, and can close."], "structure": {"cell": {"a": 12.857, "b": 4.35, "c": 7.105, "beta": 96.58}, "sites": [["Ag", "4c", 0.25, 0.25, 0], ["Sb", "4e", 0, 0.2101, 0.25], ["Se", "8f", 0.1303, 0.1813, 0.6139]], "relaxed_in": "r²SCAN+rVV10", "starting_structure": "a calculated one from the Alexandria database"}, "values": {"filled_shells": {"Ag 4d": {"electrons_per_atom": 9.8, "centre_eV": -3.87, "lower_mark_eV": -4.9, "upper_mark_eV": -2.5}, "Sb 5s": {"electrons_per_atom": 1.9, "centre_eV": -8.74, "lower_mark_eV": -12.9, "upper_mark_eV": -2.1}, "Sb 5p": {"electrons_per_atom": 2.5, "centre_eV": null, "lower_mark_eV": null, "upper_mark_eV": -1.5}, "Se 4p": {"electrons_per_atom": 4.6, "centre_eV": -3.24, "lower_mark_eV": -6.1, "upper_mark_eV": -0.9}}, "shares_within_0.3_eV_of_the_valence_band_top_percent": {"Se 4p": 66, "Ag 4d": 14, "Sb 5s": 10, "Sb 5p": 6, "the rest": 4}, "shares_within_0.3_eV_of_the_conduction_band_bottom_percent": {"Sb 5p": 50, "Se 4p": 21, "Ag 4d": 3, "Sb 5s": 1, "the rest": 25}, "shares_of_the_highest_filled_state_percent": {"Se 4p": 66, "Ag 4d": 14, "Sb 5s": 9, "Sb 5p": 7, "the rest": 3}, "shares_of_the_lowest_empty_state_percent": {"Sb 5p": 49, "Se 4p": 20, "Ag 4d": 3, "Sb 5s": 2, "the rest": 26}}, "ground_state": {"method": "r²SCAN+rVV10", "program": "our DFT code", "energy_above_hull_meV_per_atom": 0, "magnetic_order": "none"}, "notes_on_the_results": {"notes": ["Part of Sb 5p lies far down, among the s bands, which pull its lower mark down to −10.8 eV, and can pull its centre too, which comes out at −4.22 eV, so neither is given as a value."]}, "run_times": {"this_property": ["Our DFT code, r²SCAN+rVV10 single point with density of states (8 atoms, 196 k-points, 1,568-point k-mesh for the density of states): 32 s on 16 vCPUs (AMD EPYC)."]}}